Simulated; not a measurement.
{"formula": "Mg2VCl6", "space_group": "C2/m", "property": "relaxed structure and formation energy", "method": {"name": "r²SCAN+U+rVV10 (U = 1 eV on V)", "program": "dft", "known_error": "On oxides and halides with a U in our tests, it missed measured formation enthalpies by 0.03 eV per atom and volumes by 2% on average. Its competing phases and elements may have used any of our builds. Put on one zero, their energies agreed within 0.13 meV per atom in nine of ten, but about one magnetic run in fifty ended in another state."}, "notes": ["A learned potential took the relaxation's first steps, and DFT finished it. No distortion of lower symmetry was looked for, except any that an order of spins or orbitals brings, so the crystal may be unstable against one.", "The hull is built from a list of measured and predicted phases of these elements, in the same method. Most of those were relaxed by a learned potential and then loosely by DFT, which in a few left the potential's cell as it was.", "The energies of the metals with a U, and of O₂, F₂ and Cl₂, each have a shift that is fitted to measured formation enthalpies.", "A label such as Cl1 counts that element's sites, in the structure's order.", "The formation energy is relative to hcp Mg, V's fitted energy and Cl₂'s fitted energy.", "Our list of phases has no other structure of this formula, so none was compared.", "Its gap is called direct or indirect in the zone of the magnetic cell, which is twice as large as the crystal's primitive cell and folds its bands.", "In our tests on five chlorides and bromides, the gap in r²SCAN with a U was up to 1.5 eV too narrow.", "r²SCAN+U+rVV10 can choose the wrong magnetic order, or give one to a crystal that really has none."], "values": {"formation_energy_eV_per_atom": -1.977, "energy_above_hull_meV_per_atom": 0, "band_gap_eV": 3.5, "gap_is_direct": true, "least_direct_gap_eV": 3.5, "density_g_per_cm3": 2.62, "volume_Å3_per_atom": 21.97, "magnetic_order": "antiferromagnetic", "kind_of_order_is_decided_in_this_method": true, "net_moment_μB_per_formula_unit": 0.0, "dimensions_of_bonding": 2, "is_polar": false, "nearest_neighbours_Å": {"V–Cl": 2.49, "Mg–Cl": 2.5}, "neighbours": {"Mg": "6 Cl at 2.50 Å [MgCl₆ octahedron]", "V": "6 Cl (2 at 2.49 and 4 at 2.50 Å) [VCl₆ octahedron]", "Cl1": "1 V at 2.49 Å and 2 Mg at 2.50 Å", "Cl2": "3 Mg at 2.50 Å", "Cl3": "1 Mg at 2.50 Å and 2 V at 2.50 Å"}, "shortest_distances_of_other_pairs_Å": {"Mg–Mg": 3.61, "V–V": 3.61, "Mg–V": 3.62}, "lowest_mixture_of_other_formulas": [{"formula": "MgCl2", "space_group": "R-3m", "share_of_atoms": 0.667, "formation_energy_eV_per_atom": -2.155, "structure_is_from": "the Materials Project"}, {"formula": "VCl2", "space_group": "P-3m1", "share_of_atoms": 0.333, "formation_energy_eV_per_atom": -1.623, "structure_is_from": "the Materials Project"}], "energy_above_that_mixture_meV_per_atom": 0}, "structure": {"cell": {"a": 15.657, "b": 3.606, "c": 7.173, "beta": 102.47}, "sites": [["Mg", "4i", 0.3335, 0, 0.6668], ["V", "2a", 0, 0, 0], ["Cl", "4i", 0.1631, 0, 0.0911], ["Cl", "4i", 0.17, 0, 0.5753], ["Cl", "4i", 0.4967, 0, 0.7573]], "relaxed_in": "r²SCAN+U+rVV10 (U = 1 eV on V)", "before_relaxation": {"source": "a calculated one from the Alexandria database", "space_group": "C2/m", "cell": {"a": 16.668, "b": 3.66, "c": 7.734, "beta": 107.84}, "sites": [["Mg", "4i", 0.3335, 0, 0.6686], ["V", "2a", 0, 0, 0], ["Cl", "4i", 0.1571, 0, 0.102], ["Cl", "4i", 0.1744, 0, 0.5612], ["Cl", "4i", 0.4924, 0, 0.7761]]}}, "notes_on_the_results": {"notes": ["Through its 6 Cl, Mg shares edges with 4 Mg and 2 V. Through its 6 Cl, V shares edges with 4 Mg and 2 V.", "The strongest bonds, judged by their lengths, form layers, and the shortest contact between those is Cl–Cl at 3.71 Å.", "Occupations of the d shells' natural orbitals, out of 1 for each spin, with U = 1 eV on V: V, majority 0.99 × 3, 0.16 × 2 and minority 0.13 × 2, 0.04, 0.03 × 2."]}, "run_times": {"relaxation_and_ground_state": ["The learned potential PET-OMat, first guess at the structure, which DFT may not use (9 atoms): 7 s on 4 vCPUs (AMD EPYC).", "r²SCAN+U+rVV10 single point, 5 runs (9 atoms): from 9 s (60 k-points, spin-polarised) to 19 s (80 k-points, spin-polarised, light settings) on 4 vCPUs, summing to 70 s.", "r²SCAN+U+rVV10 single point, 16 runs (spin-polarised, light settings): from 4 s (18 atoms, 30 k-points) to 24 s (36 atoms, 48 k-points) on 16 vCPUs, summing to 2.4 min.", "r²SCAN+U+rVV10 relaxation, 6 runs (spin-polarised): from 6 s (9 atoms, 60 k-points, 2 steps) to 22 s (18 atoms, 100 k-points, 2 steps) on 16 vCPUs, summing to 78 s.", "r²SCAN+U+rVV10 single point with band energies, 2 runs (18 atoms, 100 k-points, spin-polarised): 27 s (bands at 70 k-points) and 35 s (bands at 126 k-points) on 16 vCPUs (AMD EPYC).", "Together these used 81 vCPU-minutes."]}}